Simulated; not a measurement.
{"formula": "Sn", "space_group": "Fd-3m", "property": "relaxed structure and ground state", "method": {"name": "revPBE+D3", "program": "dft", "in_general": "The crystal is relaxed with density functional theory in a plane-wave PAW code, using revPBE+D3, with spin. That is revPBE, a GGA functional, with the D3(BJ) correction for dispersion forces. DFT starts from a learned potential's guess (PET-MAD or PET-OMat) where that lies near the starting structure, and from the starting structure too where the guess goes far. A few collinear magnetic orders are tried wherever a moment survives, and the relaxation keeps the starting symmetry unless such an order lowers it. All this is at 0 K, for perfectly ordered crystals, without zero-point energy, spin–orbit coupling or a Hubbard U."}, "structure": {"origin_choice": 2, "cell": {"a": 6.553}, "sites": [["Sn", "8a", 0.125, 0.125, 0.125]], "relaxed_in": "revPBE+D3", "starting_structure": "a measured one from the Crystallography Open Database", "before_relaxation": {"space_group": "Fd-3m", "origin_choice": 2, "cell": {"a": 6.491}, "sites": [["Sn", "8a", 0.125, 0.125, 0.125]]}}, "values": {"volume_Å3_per_atom": 35.18, "density_g_per_cm3": 5.6, "formation_energy_eV_per_atom": 0.096, "band_gap_eV": 0.0, "magnetic_order": "none"}, "measured": ["Measured at an unlisted temperature: a = 6.491 Å (Wyckoff, Crystal Structures, volume 1, 1963; COD 9008568). The relaxed volume is 2.9% larger."], "notes_on_the_results": {"notes": ["Relaxed Sn: space group Fd-3m, 2 atoms in the primitive cell, 35.18 Å³ per atom, 5.60 g/cm³", "Neighbours: Sn has 4 Sn at 2.84 Å [tetrahedron].", "Formation energy: 0.096 eV per atom, from white Sn (space group I4_1/amd; revPBE+D3 puts this form 96 meV per atom lower than grey Sn).", "Magnetism: no moments survive from a start with parallel spins.", "Band gap (revPBE+D3): none, as the valence and conduction bands overlap, by at least 0.09 eV. The density of states at the Fermi level, averaged over about 0.1 eV, is 0.04 per eV per atom."]}, "run_times": {"this_calculation": ["revPBE+D3 single point (2 atoms, 5×5×5 k-mesh, spin-polarised): 1 s on 4 vCPUs (Intel Xeon).", "revPBE+D3 relaxation, 2 runs (2 atoms): 6 s (14×14×14 k-mesh, 2 steps) and 7 s (11×11×11 k-mesh, 5 steps) on 4 vCPUs (Intel Xeon).", "revPBE+D3 single point with band energies, 4 runs (2 atoms, 9×9×9 k-mesh): from 2 s (bands at 108 k-points) to 4 s (bands at 332 k-points) on 4 vCPUs (Intel Xeon), summing to 10 s.", "s-dftd3, D3 dispersion energies at several volumes (2 atoms): 1 s on 4 vCPUs (AMD EPYC).", "Together these used 1.7 vCPU-minutes."]}}